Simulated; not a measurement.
{"formula": "CaB6", "space_group": "Pm-3m", "property": "the elastic constants, and the bulk, shear and Young's moduli", "method": {"name": "small strains, starting from the crystal as relaxed in rVV10", "program": "VASP 6.6.1", "run_in": "rVV10", "as_run": ["VASP strained the relaxed crystal, in rVV10."], "in_general": "The cell is strained slightly along each independent direction, its atoms are relaxed, and the elastic constants are read from the stresses, in the ground state's own method and magnetic order. The moduli are Hill's means for a dense polycrystal at 0 K. They say how a perfect crystal gives at first, and nothing of when it yields or breaks. Our DFT code, VASP or ABINIT gives the forces and stresses, and our own scripts fit the constants to them. Outside our DFT code they also relax the atoms, and they correct VASP's stress for its cutoff."}, "notes": ["VASP strained the relaxed crystal, in rVV10."], "caution": "Some of these results are doubtful; see the notes after them.", "values": {"bulk_modulus_in_GPa": 151, "shear_modulus_in_GPa": 86, "Young's_modulus_in_GPa": 216}, "structure": {"cell": {"a": 4.142}, "sites": [["Ca", "1a", 0, 0, 0], ["B", "6f", 0.2016, 0.5, 0.5]], "relaxed_in": "rVV10", "starting_structure": "a measured one from the Crystallography Open Database"}, "notes_on_the_results": {"notes": ["Elastic constants in GPa (atoms relaxed under strains of about 2%): C₁₁ = 433, C₁₂ = 10.0, C₄₄ = 41.7.", "A polycrystal, by Hill's mean: bulk modulus 151 GPa, shear modulus 85.6 GPa, Young's modulus 216 GPa, Poisson's ratio 0.26. The crystal is so anisotropic that the mean is only a rough guide, since Reuss's and Voigt's bounds put the shear modulus between 61.4 and 110 GPa."]}, "run_times": {"this_calculation": ["The learned potential PET-OMat, finite-difference Hessian to precondition DFT's relaxation, 2 runs (7 atoms): 13 s each on 4 vCPUs (Intel Xeon).", "VASP, rVV10 relaxation in a fixed cell for the elastic constants, 2 runs (7 atoms, 16×16×16 k-mesh, 3 steps): 5.7 to 6.6 min each on 16 vCPUs (AMD EPYC).", "Together these used 3.3 vCPU-hours."]}}